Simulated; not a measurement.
{"formula": "ScFe3Ge2", "space_group": "P6_3/mmc", "property": "electric field gradients and quadrupole couplings", "method": {"name": "r²SCAN", "program": "dft", "known_error": "In our tests on 74 crystals, none a known magnet or with a U, 83 quadrupole couplings lay typically 10% from the measured ones, but small ones can be far off, and in four salts with nearly degenerate d orbitals Fe's Mössbauer splittings were mostly 1.6 to 3 times too large."}, "notes": ["The gradients are for atoms at rest. Vzz is the tensor's principal value of largest size. A coupling is the size of eQVzz/h, for the isotope's tabulated quadrupole moment Q (Stone, IAEA, INDC(NDS)-0833, 2021). A site's number counts its element's sites in the structure's order.", "The gradients are those of the magnetic state, whose order, uneven filling of the orbitals or slight distortion can give a site a gradient or an asymmetry that the structure's symmetry forbids. Where it makes a site's atoms differ, the largest is given. An NQR line leaves out the hyperfine field of that order, which would split it.", "The remaining notes are on the crystal's structure and ground state.", "r²SCAN puts the magnetic metals Cr, Fe and Co too low in energy beside many of their compounds, so one that has been made can seem unstable, most of all where that element is among its competing phases.", "r²SCAN can give a metal moments that are too large, or that the real one lacks, and can choose the wrong order."], "caution": "Some of these results are doubtful; see the notes after them.", "structure": {"cell": {"a": 3.993, "c": 12.822}, "sites": [["Sc", "2b", 0, 0, 0.25], ["Fe", "2a", 0, 0, 0], ["Fe", "4f", "1/3", "2/3", 0.072], ["Ge", "4f", "1/3", "2/3", 0.6217]], "relaxed_in": "r²SCAN", "starting_structure": "a calculated one from the Alexandria database"}, "values": {"sites": {"Sc": {"Vzz_1e21_V_per_m2": -1.45, "asymmetry": 0.0, "Vzz_axis": "along c", "isotope": "45Sc", "quadrupole_coupling_size_MHz": 7.69, "highest_NQR_line_MHz": 1.65}, "Fe1": {"Vzz_1e21_V_per_m2": 4.26, "asymmetry": 0.0}, "Fe2": {"Vzz_1e21_V_per_m2": 4.87, "asymmetry": 0.0}, "Ge": {"Vzz_1e21_V_per_m2": 3.9, "asymmetry": 0.0, "isotope": "73Ge", "quadrupole_coupling_size_MHz": 18.5, "highest_NQR_line_MHz": 3.08}}}, "ground_state": {"method": "r²SCAN", "program": "dft", "energy_above_hull_meV_per_atom": 42, "magnetic_order": "ferromagnetic", "kind_of_order_is_decided_in_this_method": false}, "notes_on_the_results": {"notes": ["At Fe1, Fe2 and Ge, a coarser mesh of k-points may change the gradient by up to a quarter, or by 0.04 × 10²¹ V/m² where it is small.", "The remaining notes are on the crystal's structure and ground state.", "The magnetic order is undecided, since the lowest states are too close to rank with confidence."]}, "run_times": {"this_property": ["r²SCAN single point with electric field gradients, 2 runs (12 atoms, spin-polarised): 25 s (588 k-points) and 40 s (1,280 k-points) on 16 vCPUs (AMD EPYC)."]}}